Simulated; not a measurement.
{"formula": "SrZrO3", "space_group": "R-3c", "property": "infrared spectrum", "method": {"name": "r²SCAN, from the harmonic vibrations at Γ and the Born charges", "program": "dft", "known_error": "In our tests of r²SCAN on 200 measured infrared and Raman lines of 41 crystals, half of the frequencies were within 1.6% and nine in ten within 7%, soft ones worst, but no intensity was compared with a measurement."}, "notes": ["By symmetry, the optical modes are A1g + 4Eg, seen in Raman spectra alone; 3A2u + 5Eu, seen in infrared spectra alone; and 2A1u + 3A2g, seen in neither.", "Only a few kinds of bond are examined in naming a mode's motion, so it may also stretch others.", "The lines are at their harmonic, transverse frequencies, and a negative one is imaginary. Stability away from Γ wasn't calculated. Intensities are areas, averaged over directions and for a mole of the formula as it's written. A relative one has the largest as 100, and is null where symmetry forbids the line. Brackets give the direction of the field that is absorbed. Only the main shares of the kinetic energy are given.", "The remaining notes are on the crystal's structure and ground state.", "The gap in r²SCAN is typically 20 to 30% too narrow, by our tests."], "caution": "Some of these results are doubtful; see the notes after them.", "structure": {"cell": {"a": 5.837, "c": 14.178}, "sites": [["Sr", "6a", 0, 0, 0.25], ["Zr", "6b", 0, 0, 0], ["O", "18e", 0.4324, 0, 0.25]], "relaxed_in": "r²SCAN", "starting_structure": "a calculated one from the Open Quantum Materials Database"}, "values": {"infrared_active_lines": 8, "strongest_line_cm-1": null, "as_calculated_for_the_unstable_structure": {"strongest_line_cm-1": 235, "its_intensity_km_per_mol": 1528, "total_intensity_km_per_mol": 6448, "highest_polar_longitudinal_frequency_cm-1": 722, "lines": [{"frequency_cm-1": -40, "symmetry": "Eg", "relative_intensity": null, "raman_active": true, "kinetic_energy": "O 82%, Sr 18%"}, {"frequency_cm-1": 32, "symmetry": "A2u (∥ c)", "relative_intensity": 34, "raman_active": false, "kinetic_energy": "Sr 49%, O 47%"}, {"frequency_cm-1": 85, "symmetry": "A2g", "relative_intensity": null, "raman_active": false, "kinetic_energy": "Sr 97%"}, {"frequency_cm-1": 124, "symmetry": "Eu (⊥ c)", "relative_intensity": 31, "raman_active": false, "kinetic_energy": "O 61%, Sr 33%"}, {"frequency_cm-1": 166, "symmetry": "Eg", "relative_intensity": null, "raman_active": true, "kinetic_energy": "Sr 81%, O 19%"}, {"frequency_cm-1": 194, "symmetry": "Eu (⊥ c)", "relative_intensity": 32, "raman_active": false, "kinetic_energy": "Zr 46%, O 31%, Sr 23%"}, {"frequency_cm-1": 211, "symmetry": "A2u (∥ c)", "relative_intensity": 47, "raman_active": false, "kinetic_energy": "Zr 54%, O 33%"}, {"frequency_cm-1": 235, "symmetry": "Eu (⊥ c)", "relative_intensity": 100, "raman_active": false, "kinetic_energy": "O 71%, Zr 23%"}, {"frequency_cm-1": 258, "symmetry": "A1g", "relative_intensity": null, "raman_active": true, "kinetic_energy": "O 100%"}, {"frequency_cm-1": 285, "symmetry": "A1u", "relative_intensity": null, "raman_active": false, "kinetic_energy": "Zr 59%, O 41%"}, {"frequency_cm-1": 324, "symmetry": "Eu (⊥ c)", "relative_intensity": 38, "raman_active": false, "kinetic_energy": "Zr 83%, O 17%"}, {"frequency_cm-1": 326, "symmetry": "A1u", "relative_intensity": null, "raman_active": false, "kinetic_energy": "O 59%, Zr 41%"}, {"frequency_cm-1": 364, "symmetry": "A2g", "relative_intensity": null, "raman_active": false, "kinetic_energy": "O 97%"}, {"frequency_cm-1": 408, "symmetry": "Eg", "relative_intensity": null, "raman_active": true, "kinetic_energy": "O 100%"}, {"frequency_cm-1": 490, "symmetry": "A2u (∥ c)", "relative_intensity": 54, "raman_active": false, "kinetic_energy": "O 98%", "motion": "stretches Zr–O"}, {"frequency_cm-1": 519, "symmetry": "Eu (⊥ c)", "relative_intensity": 86, "raman_active": false, "kinetic_energy": "O 99%", "motion": "stretches Zr–O"}, {"frequency_cm-1": 554, "symmetry": "Eg", "relative_intensity": null, "raman_active": true, "kinetic_energy": "O 100%", "motion": "stretches Zr–O"}, {"frequency_cm-1": 801, "symmetry": "A2g", "relative_intensity": null, "raman_active": false, "kinetic_energy": "O 100%", "motion": "stretches Zr–O"}]}}, "ground_state": {"method": "r²SCAN", "program": "dft", "energy_above_hull_meV_per_atom": 7, "magnetic_order": "none"}, "notes_on_the_results": {"notes": ["The second strongest line, at 519 cm⁻¹, is 86% as strong as the strongest, so a small error could make them change places. No line or strength counts as a value, since the structure is unstable.", "The Born charges, as means over directions and each element's atoms, are 2.48 for Sr, 5.86 for Zr and −2.78 for O. A line's dipole needn't follow from the mean Born charges, since their principal values run from −4.59 to −1.77 for O.", "An imaginary frequency means that in r²SCAN the crystal would distort along that vibration. Moving the atoms along the vibration at 40i cm⁻¹ would lower the space group to C2/c, or further, depending on how its components are combined.", "The polar mode at 32 cm⁻¹ is so soft that a small error in the forces would move it far.", "The remaining notes are on the crystal's structure and ground state.", "The crystal lies 7 meV per atom above another structure of this formula, a measured one (COD 1528398) in space group Pnma."]}, "run_times": {"this_property": ["r²SCAN DFPT Γ-point phonons, permittivity and Born charges with their ground state (10 atoms, 4×4×4 k-mesh, further k-points of its own for the field's response): 19 s on 16 vCPUs (Intel Xeon)."]}}